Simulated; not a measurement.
{"title": "HF splitting its H–F bond over Al and NH, with H₂O as the proton's relay, on AlN(10-10), with one NH₂ on each top Al and one H on each top N", "sort": "an etchant's dissociation", "process": "chemical etching, by neutral molecules or atoms in a vacuum, with no ions, light or solvent", "equation": "*Al + *NH + HF(g) + H₂O(g) → *Al–F + *NH–H + H₂O(g)", "notation": "A star marks an atom that is bound to the rest of the solid, a dot a dangling bond, and (g) one molecule or atom in the gas.", "surface": "AlN(10-10), with one NH₂ on each top Al and one H on each top N.", "molecules": ["HF, hydrogen fluoride", "H₂O, water"], "series": [{"series": "A molecule parts over two of the surface's atoms (the proton's relay: H₂O; the surface: AlN(10-10), with one NH₂ on each top Al and one H on each top N; the atoms to which its halves are drawn: Al and NH)", "what_changes": "the etchant", "here": "HF"}, {"series": "A molecule parts over two of the surface's atoms (the etchant: HF; the surface: AlN(10-10), with one NH₂ on each top Al and one H on each top N; the atoms to which its halves are drawn: Al and NH)", "what_changes": "the proton's relay", "here": "H₂O"}, {"series": "A molecule parts over two of the surface's atoms (the etchant: HF; the proton's relay: H₂O; the atoms to which its halves are drawn: a cation and NH)", "what_changes": "the surface and its site", "here": "AlN(10-10), with one NH₂ on each top Al and one H on each top N; Al and NH"}], "method": {"slab": "The slab was cut from the bulk crystal, with 4 bilayers and the same ending on its back. That and the lowest 2 bilayers are held. The best arrangements from annealing with the learned potential PET-MAD-S were at most 0.01 eV lower in DFT. For this record DFT relaxed all but the 72 held atoms of the slab's 144 (Al₄₈N₆₀H₃₆), in a periodic cell of 10.56 by 9.95 Å at 118° (0.93 nm²) that is 27.5 Å high. The cell's sides and the held atoms' places were set beforehand, with our DFT code, another plane-wave PAW code.", "dft": "Plane-wave PAW DFT in VASP 6.6.1, with a cutoff of 500 eV, the Γ point alone, Gaussian smearing of 0.01 eV and a dipole correction. Each gas is one molecule in a box, at the same cutoff. The PAW datasets are VASP's Al, F_GW_new, H_GW, N_GW_new and O_GW_new, whose projectors are applied in real space on slabs. Structures were converged on r²SCAN+rVV10's own forces, to 0.03 eV/Å unless a doubt says otherwise, by our optimiser, in which a learned potential only chooses the next point. Each energy is then a single point from a fresh start, with its total moment held at a whole number. Where a closed shell on a slab had orbitals that polarise easily, or a narrow gap, a start with opposed moments was tried too, and a triplet if that won, if the gap was narrow or, in r²SCAN+rVV10, if one atom had filled and empty levels close together. A molecule with a small gap was tried at other total moments. Other methods began from r²SCAN+rVV10's moments, and on a slab kept an open shell's total. The lowest state is given, and that search can miss a lower one. The values in HSE06-D3(BJ), rev-vdW-DF2 and RPBE are such single points on r²SCAN+rVV10's structures, and not those methods' own minima or saddles. RPBE has no dispersion term, so can put a state that dispersion binds, as it does a large adsorbed molecule, far too high. Short launches in RPBE start each run, seed its spins, and print the charges of r²SCAN+rVV10's orbitals, which they then hold still. Their energies and forces, of which VASP can warn, aren't used. HSE06's exact exchange is on VASP's coarser grid (PRECFOCK = Fast), which by an estimate puts about 1% of such cases off by 0.02 to 0.05 eV, or over 10% of a small value.", "search": "Paths were searched with the potential PET-MAD (PET-MAD-S 1.6, learned from r²SCAN without spin), with D3(BJ) added. From 6 choices of reacting atoms it relaxed 240 poses with the bonds half made, tried to climb from 39 of them to saddles, and drove the bonds from 78 other starts, and found 0 paths. The choices were of these sorts: over two bonded atoms; over two atoms that aren't bonded. A path, or another reaction altogether, may exist. Beside those counts, a second search from 36 new starts, with another learned potential, offered DFT no further path. The lowest product was also sought by a second search, from new starts.", "zero_point_terms": "They are harmonic, from the vibrations of 18 atoms at and around the reacting bonds, with all the others held. DFT's are from central differences of 0.03 Å, which soften the turning of an X–H, so that a free H₂'s or HF's reads up to about 200i cm⁻¹. "}, "known_errors": ["This sort of step hasn't been checked against measurements. Where 17 saddles from the same search were set against experiments, mostly for small molecules on silicon and metals, r²SCAN+rVV10's energy from the gas was off by 0.38 eV on average (70% of their mean size), and too low in 16. These checks, and any counts of repeated searches, are from calculations in our DFT code, another code. The quickest 26 of 28 steps that were searched afresh in both codes had the same sort of outcome, though in one a search found only a part of the path. Their r²SCAN+rVV10 barriers and other energies differed by a mean 0.018 eV (under 2%), and by at most 0.05 eV but for two reaction energies (0.13 and 0.28 eV), whose searches probably found different products. The other 2 weren't compared.", "In a random 44 steps with a whole barrier, a harder search from another seed moved that by a mean 0.04 eV (3%), and lowered no highest saddle by over 0.05 eV, but in two it found only a barrier 0.3 or 0.5 eV (5 or 48%) higher. Of eight with a partial or stray path, it lowered one by 1.05 eV (75% of those barriers' mean). Of 11 with no barrier, it gave a saddle in one. ", "Energies are electronic ones, extrapolated to no smearing, with no zero-point, thermal or entropy terms and no spin–orbit coupling. They hold for this slab and coverage, and the slab's size wasn't varied for this case."], "doubts": ["Some of these results are doubtful; see the notes after them."], "reacting_bonds": {"mechanism_searched": "The molecule's F goes to Al. Its H goes to NH. The proton goes by way of H₂O, which takes it and gives up one of its own.", "where_the_product's_search_began": "over two atoms that aren't bonded", "bonds_to_form": ["Al85–F145", "O147–H146", "N93–H148"], "bonds_to_break": ["F145–H146", "O147–H148"]}, "outcome": "No path for this step was found, so the barrier is unknown. The search ended thus: “The search with the potential found no path.” The product is the lowest that a separate search with the potential found, relaxed by DFT.", "values": [{"quantity": "barrier", "definition": "No path was found.", "eV": null}, {"quantity": "reaction energy, with further reactions", "definition": "The energy of the products apart less that of the reactants apart. It's negative where the step releases energy. It isn't that of the equation as written, since other bonds have changed too (in the surface after the step, N93–H117 parted).", "eV": {"r²SCAN+rVV10": -0.88, "HSE06-D3(BJ)": -0.69, "rev-vdW-DF2": -0.73, "RPBE": -0.2}}], "states": {"about": "All of these are r²SCAN+rVV10's, unless a key names another method. An atom's number is its place in the cell, and a bonded neighbour is any atom within about 1.3 times the sum of the covalent radii, which at a saddle can be a mere contact. Stiff vibrations are the harmonic ones above 1300 cm⁻¹, of the atoms around the reacting bonds alone. A slab's gap and edges are those of the whole thin slab at its k-points, surface states and underside included, so they aren't the material's own. Where a molecule has no bound empty level, its LUMO is a state of its box. The dipole is the whole cell's, and is positive where its positive end is on top. Bader's charges are from VASP's smooth valence density, in basins that critic2 found, and in tests lay up to 0.23 e from those of our DFT code (about 6% of Si's, and 10% of H's). ", "in_order": [{"state": "the surface before the step", "is": "a minimum", "stiff_vibrations_per_cm": [1570, 3287, 3307, 3459, 3555], "bonded_neighbours_Å": {"Al85": "N97 1.83, N81 1.89, N91 1.90, N79 1.90", "N93": "H117 1.03, Al76 1.88, Al78 1.88, Al87 1.90"}, "bader_charges_e": {"Al85": 2.42, "N93": -2.08}, "gap_eV": {"r²SCAN+rVV10": 4.14, "HSE06-D3(BJ)": 4.91}, "band_edges_from_the_vacuum_eV": {"r²SCAN+rVV10": {"highest_filled": -5.28, "lowest_empty": -1.14}, "HSE06-D3(BJ)": {"highest_filled": -5.93, "lowest_empty": -1.01}}, "dipole_e_Å": 0.0}, {"state": "the first arriving gas", "is": "a molecule of HF", "lengths_Å": {"F145–H146": 0.92}, "stiff_vibrations_per_cm": [4055], "bonded_neighbours_Å": {"F145": "H146 0.92", "H146": "F145 0.92"}, "bader_charges_e": {"F145": -0.77, "H146": 0.77}, "homo_lumo_gap_eV": {"r²SCAN+rVV10": 9.72, "HSE06-D3(BJ)": 10.73}}, {"state": "the second arriving gas", "is": "a molecule of H₂O", "lengths_Å": {"O147–H148": 0.96}, "stiff_vibrations_per_cm": [1629, 3778, 3882], "bonded_neighbours_Å": {"O147": "H148 0.96, H149 0.96", "H148": "O147 0.96"}, "bader_charges_e": {"O147": -1.25, "H148": 0.62}, "homo_lumo_gap_eV": {"r²SCAN+rVV10": 7.19, "HSE06-D3(BJ)": 7.95}}, {"state": "the surface after the step", "is": "a minimum", "lengths_Å": {"Al85–F145": 1.98, "N93–H148": 1.03}, "stiff_vibrations_per_cm": [1574, 3220, 3376, 3455, 3470, 3581], "bonded_neighbours_Å": {"Al85": "N97 1.85, N79 1.93, N91 1.94, N81 2.01, F145 1.98", "N93": "H148 1.03, Al76 1.88, Al78 1.89, Al87 1.91", "F145": "Al90 1.92, Al85 1.98", "H148": "N93 1.03"}, "bader_charges_e": {"Al85": 2.44, "N93": -2.06, "F145": -0.91, "H148": 0.43}, "gap_eV": {"r²SCAN+rVV10": 3.68, "HSE06-D3(BJ)": 4.36}, "band_edges_from_the_vacuum_eV": {"r²SCAN+rVV10": {"highest_filled": -4.69, "lowest_empty": -1.0}, "HSE06-D3(BJ)": {"highest_filled": -5.35, "lowest_empty": -0.99}}, "dipole_e_Å": 0.3, "other_bonds_since_the_reactants": "Al90–F145, N106–H117 and H108–N112 formed, and N93–H117 and N106–H108 parted"}, {"state": "the leaving gas", "is": "a molecule of H₂O", "lengths_Å": {"O147–H146": 0.96}, "stiff_vibrations_per_cm": [1636, 3785, 3888], "bonded_neighbours_Å": {"H146": "O147 0.96", "O147": "H149 0.96, H146 0.96"}, "bader_charges_e": {"H146": 0.62, "O147": -1.24}, "homo_lumo_gap_eV": {"r²SCAN+rVV10": 7.19, "HSE06-D3(BJ)": 7.96}}]}, "structures": {"about": "Positions in Å of the reacting groups and the atoms that hold them, with the vacuum along +z. The minima and saddles are r²SCAN+rVV10's. The slab is periodic in its plane, so two bonded atoms may be printed a cell apart.", "the surface before the step": "Al76 -1.96 10.26 16.58; Al78 0.78 11.72 16.58; N79 -3.23 6.07 16.61; N81 -0.49 7.53 16.61; Al85 -2.12 7.30 17.54; Al87 0.61 8.76 17.54; Al90 -4.86 5.84 17.54; N91 -3.03 8.96 17.42; N93 -0.30 10.42 17.43; N97 -1.75 6.82 19.26; H117 -0.50 10.78 18.37", "the surface after the step": "Al76 -1.95 10.26 16.57; Al78 0.77 11.75 16.58; N79 -3.22 6.03 16.61; N81 -0.54 7.53 16.64; Al85 -2.21 7.26 17.71; Al87 0.59 8.75 17.53; Al90 -4.80 5.94 17.64; N91 -3.02 8.99 17.42; N93 -0.29 10.45 17.44; N97 -1.38 6.65 19.25; H117 -2.30 12.00 19.50; F145 -3.80 7.02 18.87; H148 -0.47 10.77 18.40"}, "notes_on_the_results": {"doubts": ["By the surface after the step, N93–H117 and N106–H108 parted too. The equation doesn't show that, and the energies include it."]}, "run_times": ["search for the step's paths with the learned potential PET-MAD and D3(BJ), 2 runs (149 atoms): 14,241 to 20,382 s each on 16 vCPUs (AMD EPYC).", "starts for a second search with the learned potential PET-MAD and D3(BJ), 2 runs (149 atoms): 298 to 517 s each on 8 vCPUs (AMD EPYC, Intel Xeon).", "searches for saddles and their ends with a learned potential, and not DFT, 2 runs (149 atoms): 46 to 130 s each on one shared H100.", "search for the lowest product with the learned potential PET-MAD and D3(BJ), 2 runs (146 to 149 atoms): 458 to 502 s each on 16 vCPUs (AMD EPYC, Intel Xeon).", "r²SCAN+rVV10 relaxation in VASP, with the learned potential PET-MAD choosing the steps, 8 runs (144 to 146 atoms): 218 to 474 s each on 32 vCPUs (AMD EPYC, Intel Xeon).", "r²SCAN+rVV10 single point in VASP, after a rough start in RPBE, 8 runs (144 to 146 atoms): 174 to 422 s each on 32 vCPUs (AMD EPYC, Intel Xeon).", "r²SCAN+rVV10 relaxation of a molecule in VASP, with the learned potential PET-MAD choosing the steps, 3 runs (2 to 3 atoms): 79 to 123 s each on 8 vCPUs (AMD EPYC, Intel Xeon).", "r²SCAN+rVV10 single point of a molecule in VASP, after a rough start in RPBE, 3 runs (2 to 3 atoms): 91 to 106 s each on 8 vCPUs (AMD EPYC).", "first guesses at the step's saddles with the learned potential PET-MAD and D3(BJ) (146 atoms): 470 s on 16 vCPUs (AMD EPYC).", "relaxations with a learned potential, and not DFT (146 atoms): 65 s on one shared H100.", "checks of the proposed structures with the learned potential PET-MAD and D3(BJ) (146 atoms): 29 s on 8 vCPUs (AMD EPYC).", "rev-vdW-DF2 single point of a molecule in VASP, after a rough start in RPBE, 3 runs (2 to 3 atoms): 25 to 38 s each on 8 vCPUs (AMD EPYC, Intel Xeon).", "RPBE single point of a molecule in VASP, after a rough start in RPBE, 3 runs (2 to 3 atoms): 14 to 20 s each on 8 vCPUs (AMD EPYC, Intel Xeon).", "HSE06-D3(BJ) single point of a molecule in VASP, after a rough start in RPBE, 3 runs (2 to 3 atoms): 21 to 30 s each on 8 vCPUs (AMD EPYC, Intel Xeon).", "rev-vdW-DF2 single point in VASP, after a rough start in RPBE, 2 runs (144 to 146 atoms): 136 to 171 s each on 16 vCPUs (AMD EPYC, Intel Xeon).", "RPBE single point in VASP, after a rough start in RPBE, 2 runs (144 to 146 atoms): 156 to 158 s each on 16 vCPUs (AMD EPYC, Intel Xeon).", "HSE06-D3(BJ) single point in VASP, after a rough start in RPBE, 2 runs (144 to 146 atoms): 328 to 654 s each on 32 vCPUs (AMD EPYC, Intel Xeon).", "r²SCAN+rVV10 force constants by finite differences in VASP, 2 runs (144 to 146 atoms): 5,088 to 5,760 s each on 32 vCPUs (AMD EPYC).", "r²SCAN+rVV10 force constants by finite differences in VASP, 3 runs (2 to 3 atoms): 263 to 425 s each on 8 vCPUs (AMD EPYC, Intel Xeon)."]}